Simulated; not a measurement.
{"formula": "LiAgI2", "space_group": "P3m1", "property": "effective masses", "method": {"name": "r²SCAN+rVV10 without spin–orbit coupling or phonons, as the bare bands' conductivity masses, averaged over each edge's carriers at 300 K", "program": "The DFT code and BoltzTraP2 26.3.1", "known_error": "In our tests against HSE06 with spin–orbit coupling, r²SCAN's mean masses were 8% off for the electrons of 12 semiconductors and 13% off for the holes of nine, which were mostly too light."}, "notes": ["A carrier's mass is the harmonic mean over directions.", "The distance to the next band is the least at one k-point, among the states within 0.1 eV of the edge.", "Spin–orbit coupling on its heavy atoms can change the masses markedly.", "Spin–orbit coupling splits a degenerate valence top, and can make the holes' density-of-states mass lighter.", "The remaining notes are on the crystal's structure and ground state.", "r²SCAN+rVV10 puts Cu's and Ag's filled d levels too high, so such a compound's gap is typically 1 to 2 eV too narrow, and can close.", "With spin–orbit coupling a gap in r²SCAN+rVV10 is usually too narrow, so it needn't be nearer the real one than the gap without."], "structure": {"cell": {"a": 4.559, "c": 7.412}, "sites": [["Li", "1a", 0, 0, 0], ["Ag", "1b", "1/3", "2/3", 0.4886], ["I", "1a", 0, 0, 0.6278], ["I", "1b", "1/3", "2/3", 0.1089]], "relaxed_in": "r²SCAN+rVV10", "starting_structure": "a calculated one, made by putting other elements into a structure from the Materials Project or the Crystallography Open Database and relaxing it with the learned potential PET-OMat"}, "values": {"electron_mass_mₑ": 0.27, "electron_masses_by_direction_mₑ": {"in the ab plane": 0.26, "along c": 0.29}, "electron_density_of_states_mass_mₑ": 0.26, "effective_density_of_conduction_states_at_300_K_per_cm3": 3.4e+18, "conduction_bottom_at": "Γ", "distance_to_the_next_conduction_band_eV": 1.89, "hole_mass_mₑ": 1.2, "hole_masses_by_direction_mₑ": {"in the ab plane": 0.85, "along c": 5.9}, "hole_density_of_states_mass_mₑ": 2.4, "effective_density_of_valence_states_at_300_K_per_cm3": 9.1e+19, "valence_top_at": "Γ", "distance_to_the_next_valence_band_eV": 0.0}, "ground_state": {"method": "r²SCAN+rVV10", "program": "dft", "energy_above_hull_meV_per_atom": 15, "magnetic_order": "none"}, "notes_on_the_results": {"notes": ["Two bands meet at the valence top, to within 5 meV."]}, "run_times": {"this_property": ["r²SCAN+rVV10 single point with band energies, 4 runs (4 atoms, 75 k-points): from 8 s (bands at 54 k-points) to 10 s (bands at 102 k-points) on 4 vCPUs (AMD EPYC), summing to 35 s.", "r²SCAN+rVV10 single point with band energies, 2 runs (4 atoms, 75 k-points, bands at 320 k-points): 4 to 14 s each on 16 vCPUs (AMD EPYC).", "BoltzTraP2, band interpolation and Boltzmann transport (4 atoms, 4 bands, 368 irreducible k-points): 16 s on 4 vCPUs (AMD EPYC).", "Together these used 8.2 vCPU-minutes."]}}